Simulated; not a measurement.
{"formula": "W5RuIr4", "space_group": "P4/mmm", "property": "Bader charges", "method": {"name": "r²SCAN, with Bader's analysis of the density", "program": "our DFT code", "known_error": "In our tests on over 100 crystals, our DFT code's and VASP's mean charges of an element differed by 0.01 e in the median, and by about 0.3 e at most, in perchlorates, where our DFT code's match a calculation with all the electrons."}, "notes": ["Sites are numbered by element in the order of the structure's list, and are given only where an element's atoms differ by 0.05 e or more.", "A Bader charge is not an oxidation state: in a salt it's usually smaller, and in an alloy it also counts how the atoms share the space.", "Our own script averages the atoms' charges, and gives any maximum of the density on a bond between two like atoms of a non-metal or metalloid to those atoms.", "Electrons between the atoms, as in an electride, count as an atom's unless the density has a maximum there.", "The values leave out spin–orbit coupling."], "values": {"mean_charges_e": {"W": 0.84, "Ru": -0.59, "Ir": -0.91}, "charges_of_unlike_sites_e": {"W1": 0.91, "W2": 0.92, "W3": 0.74}, "mean_basin_volumes_Å3": {"W": 13.3, "Ru": 15.2, "Ir": 16.7}}, "structure": {"cell": {"a": 2.762, "c": 19.467}, "sites": [["W", "1a", 0, 0, 0], ["W", "2g", 0, 0, 0.2007], ["W", "2g", 0, 0, 0.4017], ["Ru", "1d", 0.5, 0.5, 0.5], ["Ir", "2h", 0.5, 0.5, 0.1003], ["Ir", "2h", 0.5, 0.5, 0.3001]], "relaxed_in": "r²SCAN", "starting_structure": "a calculated one from the Alexandria database"}, "ground_state": {"method": "r²SCAN", "program": "our DFT code", "energy_above_hull_meV_per_atom": 44, "magnetic_order": "none"}, "run_times": {"this_property": ["Our DFT code, r²SCAN single point with Bader charges (10 atoms, 676 k-points): 31 s on 4 vCPUs (Intel Xeon)."]}}